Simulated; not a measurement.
{"formula": "Y3Mg2Ir2PdZn", "space_group": "Amm2", "property": "surface energy and work function", "of": {"face": "(0 0 1)", "terminations": ["2 Mg, with Ir2Pd at 0.93 Å beneath it as cut", "Zn, with 2 Y at 0.30 Å beneath it as cut"]}, "method": {"name": "r²SCAN on a slab", "program": "dft", "known_error": "In our r²SCAN tests, work functions were 0.2 eV too low on average and up to 0.7 (37 faces of 16 crystals), and five elements' mean surface energies within 21% of measurement; compounds' are untested."}, "notes": ["The surface stress is rough: in our test on one face of a metal, it went from 0.8 to 1.9 N/m with the mesh and the thickness.", "The cut breaks 16.1 Y–Mg (3.19 to 3.35 Å), 8.0 Y–Ir (2.93 Å), 4.0 Ir–Zn (2.78 Å), 4.0 Mg–Ir (2.79 Å), 4.0 Y–Y (3.66 Å), 4.0 Y–Zn (3.05 Å) and 2.0 Y–Pd (3.20 Å) bonds per nm², for the two new faces together.", "The slab's two sides differ, so its energy and stress are their means, and any pair of numbers is in the order of the terminations.", "The slab is bare and stoichiometric. A learned potential (PET-OMat) chose its cut and starting positions, from which r²SCAN relaxed it, with its middle held. A reconstruction may have been missed, and no other thickness was tried.", "The values leave out spin–orbit coupling."], "structure": {"cell": {"a": 3.953, "b": 12.596, "c": 7.287}, "sites": [["Y", "2a", 0, 0, 0], ["Y", "4d", 0, 0.2029, 0.3594], ["Mg", "4e", 0.5, 0.1221, 0.6949], ["Ir", "4e", 0.5, 0.1672, 0.0699], ["Pd", "2a", 0, 0, 0.5613], ["Zn", "2b", 0.5, 0, 0.3181]], "relaxed_in": "r²SCAN", "starting_structure": "a calculated one from the Open Quantum Materials Database", "slab": {"atoms": 27, "thickness_A": 10.9, "surface_cell": {"a": 3.95, "b": 12.6, "gamma": 90.0}}}, "values": {"mean_surface_energy_J_per_m2": 1.21, "work_function_eV": [3.57, 2.95], "mean_tensile_surface_stress_averaged_over_directions_N_per_m": 1.6, "outer_atoms_move_out_from_slab_middle_A": [{"Mg": 0.01}, {"Zn": -0.18}]}, "ground_state": {"method": "r²SCAN", "program": "dft", "energy_above_hull_meV_per_atom": 3, "magnetic_order": "none"}, "notes_on_the_results": {"notes": ["Another cut of this face gives 1.24 J/m², as the mean of its two sides."]}, "run_times": {"this_property": ["The learned potential PET-OMat, first guess at the structure, which DFT may not use (9 atoms): 9 s on 4 vCPUs (AMD EPYC).", "The learned potential PET-OMat, screening and relaxations of candidate slabs, 4 runs (at most 112 atoms): from 39 s (1 face) to 2.8 min (12 faces) on 16 vCPUs (AMD EPYC), summing to 5.5 min.", "r²SCAN relaxation in a fixed cell, 5 runs (cell with vacuum): from 34 s (18 atoms, 50 k-points, 4 steps) to 2.2 min (36 atoms, 30 k-points, 4 steps) on 16 vCPUs (Intel Xeon), summing to 6.7 min.", "r²SCAN single point, 10 runs: from 20 s (18 atoms, 112 k-points, cell with vacuum) to 2.5 min (54 atoms, 35 k-points, cell with vacuum) on 16 vCPUs, summing to 12 min.", "Together these used 6.4 vCPU-hours.", "These runs were for 5 cuts of its faces together."]}}